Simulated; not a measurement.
{"formula": "CuRh2F11", "space_group": "Iba2", "property": "band gap and magnetic moments under pressure", "method": {"name": "r²SCAN+rVV10, from cells of slightly less and more volume with the shape and atoms relaxed, at 0 K", "program": "dft", "known_error": "In our tests of r²SCAN on nine mostly stiff crystals without moments, the gap's dE/d ln V was on average 1.0 eV from the measured one and its dE/dP 7 meV per GPa, though a soft crystal's error per GPa can be many times that, and those tests say nothing of a magnet's slopes."}, "notes": ["Its molecules, chains or layers are only weakly bound to one another, so the modulus, and any slope per GPa, is rough.", "The remaining notes are on the crystal's structure and ground state.", "Without a U, the gap in r²SCAN+rVV10 of a compound with moments on an open d shell can be several times too narrow.", "r²SCAN+rVV10 can choose the wrong magnetic order, or give one to a crystal that really has none."], "caution": "Some of these results are doubtful; see the notes after them.", "values": {"gap_slope_with_pressure_meV_per_GPa": -26.8, "gap_slope_with_log_volume_eV": 0.53, "least_direct_gap_slope_with_log_volume_eV": 0.58, "log_moment_slope_with_log_volume": 0.02, "hydrostatic_bulk_modulus_GPa": 19.7}, "structure": {"cell": {"a": 7.317, "b": 10.957, "c": 9.551}, "sites": [["Cu", "4a", 0, 0, 0], ["Rh", "8c", 0.1906, 0.4028, 0.2043], ["F", "4b", 0, 0.5, 0.3014], ["F", "8c", 0.0435, 0.3848, 0.0513], ["F", "8c", 0.1027, 0.2656, 0.2892], ["F", "8c", 0.1246, 0.1769, 0.6035], ["F", "8c", 0.1434, 0.0767, 0.8624], ["F", "8c", 0.1905, 0.0465, 0.13]], "relaxed_in": "r²SCAN+rVV10", "starting_structure": "a calculated one from the Alexandria database"}, "ground_state": {"method": "r²SCAN+rVV10", "program": "dft", "energy_above_hull_meV_per_atom": 83, "band_gap_eV": 0.08, "magnetic_order": "ferromagnetic", "kind_of_order_is_decided_in_this_method": false}, "notes_on_the_results": {"notes": ["With 1% less and more volume (steps of 0.01 in ln V), and the shape and atoms relaxed, in the same magnetic order, the pressure changes by +0.21 and −0.18 GPa, which is a bulk modulus of 19.7 GPa. Each 1% of volume changes a by −0.03%, b by 0.79% and c by 0.24%.", "The r²SCAN+rVV10 gap changes by −5 meV when squeezed and by +5 meV when stretched, so dE/d ln V is 0.53 eV and dE/dP is −26.8 meV per GPa.", "The least direct gap changes by −6 meV when squeezed and by +6 meV when stretched, so its dE/d ln V is 0.58 eV and its dE/dP is −29.3 meV per GPa.", "The integral of the spin density's size, which is 0.30 μB per atom, changes by −0.02% when squeezed and by +0.02% when stretched, so d ln m/d ln V is 0.02. The net moment doesn't change.", "Its elastic constants didn't settle whether the structure is mechanically stable, and these results are for it with its symmetry kept.", "A slope of under 1 eV in the volume is within the method's error, so even its sign is unsure.", "The remaining notes are on the crystal's structure and ground state.", "The crystal's relaxation began in space group Ibam with 28 atoms in the primitive cell, and didn't keep that symmetry.", "The magnetic order is undecided, since the lowest states are too close to rank with confidence.", "The ground state leaves out spin–orbit coupling, which is strong on Rh, and can change or remove the moments, and with them the order and any gap."]}, "run_times": {"this_property": ["r²SCAN+rVV10 relaxation in a fixed cell, 6 runs (56 atoms, 120 k-points, spin-polarised): from 7.2 min (1 step) to 13 min (8 steps) on 16 vCPUs (Intel Xeon), summing to 60 min.", "r²SCAN+rVV10 single point, 3 runs (28 atoms, 256 k-points, spin-polarised): 89 s to 1.9 min each on 16 vCPUs (Intel Xeon), summing to 5.2 min.", "r²SCAN+rVV10 single point with band energies, 3 runs (28 atoms, 256 k-points, bands at 129 k-points, spin-polarised): 84 s to 2.9 min each on 16 vCPUs, summing to 7.0 min.", "Together these used 19 vCPU-hours."]}}